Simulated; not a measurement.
{"formula": "Y4GaSnO", "space_group": "Cmcm", "property": "Bader charges", "method": {"name": "r²SCAN, with Bader's analysis of the density", "program": "our DFT code", "known_error": "In our tests on over 100 crystals, our DFT code's and VASP's mean charges of an element differed by 0.01 e in the median, and by about 0.3 e at most, in perchlorates, where our DFT code's match a calculation with all the electrons."}, "notes": ["Sites are numbered by element in the order of the structure's list, and are given only where an element's atoms differ by 0.05 e or more.", "A Bader charge is not an oxidation state: in a salt it's usually smaller, and in an alloy it also counts how the atoms share the space.", "Our own script averages the atoms' charges, and gives any maximum of the density on a bond between two like atoms of a non-metal or metalloid to those atoms.", "Electrons between the atoms, as in an electride, count as an atom's unless the density has a maximum there.", "The values leave out spin–orbit coupling."], "caution": "The crystal's structure or ground state is in some doubt; see the notes after the results.", "structure": {"cell": {"a": 6.389, "b": 16.525, "c": 6.402}, "sites": [["Y", "4c", 0, 0.064, 0.25], ["Y", "4c", 0, 0.4183, 0.25], ["Y", "8d", 0.25, 0.25, 0], ["Ga", "4c", 0, 0.8822, 0.25], ["Sn", "4c", 0, 0.6099, 0.25], ["O", "4c", 0, 0.2704, 0.25]], "relaxed_in": "r²SCAN", "starting_structure": "a calculated one from the Alexandria database"}, "values": {"mean_charges_e": {"Y": 1.55, "Ga": -2.34, "Sn": -2.33, "O": -1.54}, "charges_of_unlike_sites_e": {"Y1": 1.53, "Y2": 1.66, "Y3": 1.51}, "mean_basin_volumes_Å3": {"Y": 17.9, "Ga": 39.8, "Sn": 44.5, "O": 13.2}}, "ground_state": {"method": "r²SCAN", "program": "our DFT code", "energy_above_hull_meV_per_atom": 94, "magnetic_order": "ferromagnetic"}, "notes_on_the_results": {"notes": ["The remaining notes are on the crystal's structure and ground state.", "DFT often gives a metal weak moments that the real one lacks, so this one's may not be real."]}, "run_times": {"this_property": ["Our DFT code, r²SCAN single point with Bader charges (14 atoms, 270 k-points, spin-polarised): 55 s on 16 vCPUs (AMD EPYC)."]}}